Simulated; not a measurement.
{"formula": "CaMg(AsO4)F", "space_group": "C2/c", "property": "point defect", "of": {"defect": "Mn on Mg's site"}, "method": {"name": "DD-RSH-CAM supercell at one k-point, with the atoms held where r²SCAN left them after a search in PBEsol, and corrected for its size", "program": "VASP 6.6.1, with our DFT code for the band gap and the permittivities, and pydefect 0.10.1 for the correction", "known_error": "Only four levels of V to Ni in semiconductors were checked, which were 0.5 eV from measured ones on average and up to 1.2."}, "notes": ["Charges from +3 to −1 were calculated, in a supercell of 80 atoms whose images lie 10.0 Å apart. There, at one mean-value k-point, away from Γ, VASP relaxed 28 defect structures with PBEsol, and then, with r²SCAN, the best at each charge that the defect held. A relaxation stops, often at its first step in the second functional, once it is predicted to gain under 4 meV more in the first or 8 meV in the second, and that gain is counted. One that runs out of steps may have up to 50 meV left. The size correction (after Kumagai and Oba) uses a static permittivity of 7.9 to 15.1 by axis.", "Where Mn has a partly filled d or f shell, its levels are less sure, since its structures and spins come from semilocal functionals, and a hybrid too can misplace such a shell.", "Only the nearest neighbours are listed, so longer bonds may be left out.", "The remaining notes are on the crystal's structure and ground state.", "The gap in r²SCAN is typically 20 to 30% too narrow, by our tests."], "caution": "Some of these results are doubtful; see the notes after them.", "structure": {"cell": {"a": 6.698, "b": 8.944, "c": 7.066, "beta": 113.42}, "sites": [["Ca", "4e", 0, 0.3322, 0.25], ["Mg", "4a", 0, 0, 0], ["As", "4e", 0, 0.6787, 0.25], ["O", "8f", 0.1133, 0.2152, 0.6203], ["O", "8f", 0.179, 0.438, 0.9231], ["F", "4e", 0, 0.0818, 0.25]], "relaxed_in": "r²SCAN", "starting_structure": "a calculated one from the Materials Project"}, "values": {"host_band_gap_eV": 8.84, "stable_charges": [3, 2, 1, 0], "transition_levels": [{"charges": "+3/+2", "above_valence_band_eV": 1.15, "below_conduction_band_eV": 7.68}, {"charges": "+2/+1", "above_valence_band_eV": 1.5, "below_conduction_band_eV": 7.33}, {"charges": "+1/0", "above_valence_band_eV": 3.62, "below_conduction_band_eV": 5.22}]}, "ground_state": {"method": "r²SCAN", "program": "our DFT code", "energy_above_hull_meV_per_atom": 0, "magnetic_order": "none"}, "notes_on_the_results": {"notes": ["VASP then ran DD-RSH-CAM on five of the defect's structures and on the perfect cell, with the atoms held. Those are the states that were stable in r²SCAN or might become so, with any other spin that lay lowest in PBEsol but that neither of the two could hold, and the hybrid hasn't tested any other charge. The valence-band top is the perfect cell's highest level, moved by r²SCAN's step from its k-point to the true top, and the gap of 8.8 eV is DD-RSH-CAM's by our DFT code. DD-RSH-CAM's share of exact exchange falls from 100% at short range to 36% at long range, which is the inverse of the crystal's electronic permittivity, and is half way between at 0.3 Å.", "As the Fermi level rises through the gap, the defect's charge goes from +3 to +2, then +1, then 0. (+3/+2) lies 1.15 eV above the valence-band top and 7.68 eV below the conduction-band bottom. (+2/+1) lies 1.50 eV above the valence-band top and 7.33 eV below the conduction-band bottom. (+1/0) lies 3.62 eV above the valence-band top and 5.22 eV below the conduction-band bottom. No negative state was found to be stable in the gap.", "Counting from the valence-band top, the study from r²SCAN's energies, in HSE06's gap of 6.3 eV, has (+2/+1) at 1.84 eV; (+1/0) at 3.10 eV. That puts (+2/+1) 4.47 eV and (+1/0) 3.21 eV below HSE06's conduction-band bottom.", "At a charge of +3, with two unpaired electrons and 71% of the atoms' spin on one Mn, it has 2 F at 1.83 Å and 4 O at 1.89 Å, where Mg had 2 F at 1.91 Å and 4 O at 2.07 to 2.12 Å. At a charge of +2, with three unpaired electrons and 90% of the atoms' spin on one Mn, it has 2 F at 1.84 Å and 4 O at 1.89 to 1.92 Å, where Mg had 2 F at 1.91 Å and 4 O at 2.07 to 2.12 Å. At a charge of +1, with four unpaired electrons and 96% of the atoms' spin on one Mn, it has 4 O at 1.91 to 2.04 Å and 2 F at 1.98 Å, where Mg had 2 F at 1.91 Å and 4 O at 2.07 to 2.12 Å. At a charge of 0, with five unpaired electrons and 97% of the atoms' spin on one Mn, it has 2 F at 2.01 Å and 4 O at 2.13 to 2.18 Å, where Mg had 2 F at 1.91 Å and 4 O at 2.07 to 2.12 Å.", "At a charge of +3, DD-RSH-CAM leaves a force of 6.1 eV/Å, net of any in the perfect cell, on an atom, so that state might gain up to some tenths of an eV by relaxing.", "In the study in r²SCAN, the last hole at a charge of +3 is bound hardly more deeply, if at all, than one that traps itself in the perfect crystal, which gains 1.13 eV with its self-interaction avoided. So it may belong or pass to the host, and that charge may not be stable. In our tests on nine oxides of Zn, Cd or main-group metals, DD-RSH-CAM's gap was always wider than the measured one, by 0.7 eV on average. So this gap may be too wide, and levels may lie nearer one edge or both than is given.", "The remaining notes are on the crystal's structure and ground state.", "The crystal's relaxation began in space group Cc with 16 atoms in the primitive cell, and ended within 0.03 Å of the higher symmetry of space group C2/c."]}, "run_times": {"this_property": ["Our DFT code, r²SCAN DFPT permittivity and Born charges with their ground state (16 atoms, 48 k-points, further k-points of its own for the field's response): 13 s on 16 vCPUs (AMD EPYC).", "Our DFT code, RPA@r²SCAN dielectric matrix at one q-point with its ground state (16 atoms, 3 k-points, 810 empty bands, 150 eV screening cutoff): 15 s on 16 vCPUs (AMD EPYC).", "Our DFT code, DD-RSH-CAM single point (16 atoms, 30 k-points): 33 s on 16 vCPUs (Intel Xeon).", "Our DFT code, r²SCAN single point (16 atoms, 48 k-points): 9 s on 4 vCPUs (AMD EPYC).", "Our DFT code, HSE06 single point (16 atoms, 30 k-points): 26 s on 16 vCPUs (AMD EPYC).", "Our DFT code, r²SCAN single point with band energies (16 atoms, 120 k-points, bands at 4 k-points): 17 s on 4 vCPUs (AMD EPYC).", "Our DFT code, r²SCAN DFPT Γ-point phonons, permittivity and Born charges with their ground state (16 atoms, 48 k-points, further k-points of its own for the field's response): 34 s on 16 vCPUs (AMD EPYC).", "pydefect, finite-size charge corrections, 34 runs: 2 to 3 s each on 4 vCPUs (AMD EPYC), summing to 79 s.", "Its runs, timed or not, include those on the perfect crystal, and the semilocal search for the defect's structures."]}}